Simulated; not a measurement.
{"series": "The hops that limit the travel of guests between the sites in In0.5Ga0.5As ordered in (001) planes, at the charge 0", "what_changes": "the guest", "about": "These values are gathered from the members' own records, and the series may have further members that aren't given here. A pair of members is compared in the methods that have both. The methods disagree on it if two put it in opposite orders, each by more than any stated margin, and it's otherwise too close to tell if one is within that margin. Signs are counted likewise. A percentage is null where the mean size is within the margin. Agreement between methods doesn't show that they're right.", "quantities": [{"quantity": "the migration volume, in Å³", "methods_and_checks": ["Plane-wave PAW DFT, from supercells' stresses, with each method on its own lattice. This kind missed its check against measurements. The main methods missed five measured migration volumes, all small, by 93% of their mean size on average. Only one was in a host with a gap, germanium, where r²SCAN has the right sign but over twice the size. No saddle's anisotropy was checked. A migration volume can depend on the supercell's size, mostly in oxides and Ge. In r²SCAN a larger supercell changed 13 of 77 migration volumes by over 10% and 0.5 Å³, with a median of 19% among those. Ten of them were among the 32 in oxides, and two among the five in Ge."], "members": [{"member": "an interstitial He", "r²SCAN": 2.2, "HSE06": 2.2, "PBEsol": 2.2}, {"member": "an interstitial Ni", "r²SCAN": -0.9, "HSE06": -1.1, "PBEsol": -1.9}, {"member": "an interstitial O", "r²SCAN": 1.1, "HSE06": 0.6, "PBEsol": 1.3}, {"member": "an interstitial Pd", "r²SCAN": 4.4, "HSE06": 4.4, "PBEsol": 4.0}, {"member": "an interstitial Pt", "r²SCAN": -0.8, "HSE06": -1.4, "DD-r²SCAN": -0.9}, {"member": "an interstitial S", "note": "The atom that moves most is As.", "r²SCAN": 3.0, "HSE06": 2.7, "PBEsol": 1.1}], "agreement": {"margin": 0.7, "all methods": {"on_each_member's_sign": {"agree": 5, "disagree": 0, "too_close_to_tell": 1}, "on_each_pair's_order": {"agree": 12, "disagree": 1, "too_close_to_tell": 2}}, "HSE06 against r²SCAN": {"on_each_member's_sign": {"agree": 5, "disagree": 0, "too_close_to_tell": 1}, "on_each_pair's_order": {"agree": 13, "disagree": 0, "too_close_to_tell": 2}, "mean_difference": -0.267, "mean_absolute_difference_as_percent_of_the_mean_size": 12.9, "mean_absolute_difference_in_changes_between_members_as_percent_of_their_mean_size": 11.8}, "PBEsol against r²SCAN": {"on_each_member's_sign": {"agree": 5, "disagree": 0}, "on_each_pair's_order": {"agree": 8, "disagree": 1, "too_close_to_tell": 1}, "mean_difference": -0.62, "mean_absolute_difference_as_percent_of_the_mean_size": 30.2, "mean_absolute_difference_in_changes_between_members_as_percent_of_their_mean_size": 41.6}}}]}